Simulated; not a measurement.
{"formula": "SrTiO3", "space_group": "Pm-3m", "property": "a dopant's or impurity's charge states, levels and formation energy", "of": {"defect": "Ru on Sr's site"}, "series": ["Guests on Sr's site in SrTiO3 (Pm-3m)", "Ru on Sr's site in different crystals"], "results": {"r²SCAN": {"method": {"name": "r²SCAN supercell at one k-point, searched from several starting structures in PBEsol, corrected for its size, and set against HSE06's band edges, with the energies of the states that are stable or nearly so from a larger supercell of 130 atoms", "program": "VASP 6.6.1 for the supercells and the alignment of the band edges, and our DFT code for the host's permittivities, gap in HSE06 and competing phases, with our own scripts for the search, the relaxations and the size correction", "known_error": "As it's run here, against 33 measured levels of 4d and 5d metals on a site (21 in Si or Ge), this method was 0.18 eV off on average, or 14% of the gap (35% at worst), and mostly too high, where guessing mid-gap is 26% off. Any that it didn't find in the gap (5) count as at its edge. That passed our mark. The tests of the method as it's run here weren't blind: the calculation, and our rules for which values count, were refined after results on those cases had been seen, though nothing was fitted to them. Formation energies were checked only for 8 interstitial 3d metals in Si, and were 0.43 eV (16%) from measured ones on average, and mostly too low.", "formation_energies": "They are VASP's, all lowered by 0.17 eV, which is our DFT code's difference from it on single points at a charge of +2, each with its own elements. That is because VASP's PAW files here are lighter. At a charge of 0 the shifted energy still lies about 0.15 eV below our DFT code's."}, "values": {"host_band_gap_in_HSE06_eV": 3.33, "stable_charges": [4, 3, 2, 1, 0, -2], "further_charges_may_be_stable": true, "transition_levels": [{"charges": "+4/+3", "above_valence_band_eV": 0.88, "below_conduction_band_eV": 2.45}, {"charges": "+3/+2", "above_valence_band_eV": 1.11, "below_conduction_band_eV": 2.22}, {"charges": "+2/+1", "above_valence_band_eV": 1.82, "below_conduction_band_eV": 1.51}, {"charges": "+1/0", "above_valence_band_eV": 2.27, "below_conduction_band_eV": 1.06}, {"charges": "0/-2", "above_valence_band_eV": 3.18, "below_conduction_band_eV": 0.15}], "formation_energy_with_fermi_level_at_valence_band_top_eV": {"+4": -3.95, "+3": -3.07, "+2": -1.96, "+1": -0.14, "0": 2.14, "-1": 5.42, "-2": 8.49}, "formation_energy_with_fermi_level_in_mid_gap_eV": 1.38, "growth_for_these_energies": {"favours_the_defect": "most", "chemical_potentials_from_elements_at_0_K_eV": {"Ru": 0.0, "Sr": -5.46}, "in_equilibrium_with": ["elemental Ru", "solid RuO₂ from the Materials Project", "solid TiO₂ from the Materials Project"]}, "unpaired_electrons": {"+4": null, "+3": 1, "+2": null, "+1": 1, "0": 0, "-2": 0}, "capture_of_a_carrier": {"charge_before": 1, "captures": "hole", "zero_phonon_line_eV": 1.82, "relaxation_energy_eV": 0.77, "mean_phonon_energy_meV": 63, "huang_rhys_factor": 12.2, "classical_barrier_to_nonradiative_capture_eV": 0.35, "emission_peak_if_radiative_eV": 1.05, "emission_width_at_300_K_eV": 0.57}}, "bader_charges": {"method": "Bader's partition of r²SCAN's density in our DFT code, on VASP's structures and spins, in units of e. They are usually much smaller than formal charges.", "by_the_cell's_charge": {"+4": {"guest": 2.12, "atom_that_it_replaces": 1.63, "nearest_neighbours": [{"element": "O", "count": 4, "mean_charge": -1.01, "in_the_perfect_crystal": -1.32}]}, "+3": {"guest": 1.93, "atom_that_it_replaces": 1.63, "nearest_neighbours": [{"element": "O", "count": 6, "mean_charge": -1.14, "in_the_perfect_crystal": -1.32}]}, "+2": {"guest": 1.78, "atom_that_it_replaces": 1.63, "nearest_neighbours": [{"element": "O", "count": 5, "mean_charge": -1.19, "in_the_perfect_crystal": -1.32}]}, "+1": {"guest": 1.47, "atom_that_it_replaces": 1.63, "nearest_neighbours": [{"element": "O", "count": 5, "mean_charge": -1.23, "in_the_perfect_crystal": -1.32}]}, "0": {"guest": 1.15, "atom_that_it_replaces": 1.63, "nearest_neighbours": [{"element": "O", "count": 5, "mean_charge": -1.26, "in_the_perfect_crystal": -1.32}]}, "−2": {"guest": 0.45, "atom_that_it_replaces": 1.63, "nearest_neighbours": [{"element": "O", "count": 4, "mean_charge": -1.26, "in_the_perfect_crystal": -1.32}]}}}, "second_code": {"method": "Our DFT code repeated the stable states in r²SCAN as single points on VASP's structures and spins, with its own PAW files and its own energies of the elements. It then searched each for a lower electronic state, with the spin free and the atoms held. The structures, the band edges, any change in a larger supercell and any hydrogen-like estimate are taken from the first calculation, so those aren't checked.", "levels_above_valence_band": {"(+4/+3)": {"VASP_eV": 0.88, "dft_eV": 0.98, "difference_as_percent_of_the_gap": 3.0}, "(+3/+2)": {"VASP_eV": 1.11, "dft_eV": 1.15, "difference_as_percent_of_the_gap": 1.1}, "(+2/+1)": {"VASP_eV": 1.82, "dft_eV": 1.89, "difference_as_percent_of_the_gap": 2.0}, "(+1/0)": {"VASP_eV": 2.27, "dft_eV": 2.35, "difference_as_percent_of_the_gap": 2.6}, "(0/−2)": {"VASP_eV": 3.18, "dft_eV": 3.13, "difference_as_percent_of_the_gap": -1.5}}, "formation_energy_from_the_elements_in_mid_gap": {"VASP_eV": 7.0, "dft_eV": 6.83, "difference_as_percent": -2.4}, "search_by_charge": {"+4": "It found no state more than 0.05 eV lower.", "+3": "It found no state more than 0.05 eV lower.", "+2": "It found no state more than 0.05 eV lower.", "+1": "It found no state more than 0.05 eV lower.", "0": "It found no state more than 0.05 eV lower.", "−2": "It found no state more than 0.05 eV lower."}}, "g0w0": {"method": "Our DFT code ran G₀W₀ from r²SCAN, without spin–orbit coupling, on the host's own cell, with a k-mesh of 4×4×4, and on the defect's closed shells, with the supercell's 60 sites and one k-point. A closed shell's quasiparticle gives the level with the atoms held, and our own code corrects that for the cell's size, taking its charge as a point. VASP's energy of the relaxation that follows is added where an electron leaves, and subtracted where one arrives. A level that takes several electrons at once is the mean of its steps. These levels weren't converged in the cell's size or checked against measurements, and a d or f level can depend strongly on the functional from which G₀W₀ starts.", "host's_gap_eV": 3.41, "levels": {"(+4/+3)": {"r²SCAN's_level_as_percent_of_HSE06's_gap": 26, "G₀W₀'s_level_above_its_valence_band_eV": 0.67, "as_percent_of_its_gap": 20, "steps": [{"from_charge": 4, "to_charge": 3, "G₀W₀'s_level_with_the_atoms_held_eV": 1.99, "r²SCAN's_relaxation_energy_eV": 1.25, "change_in_a_larger_supercell_eV": -0.07}]}, "(+1/0)": {"r²SCAN's_level_as_percent_of_HSE06's_gap": 68, "G₀W₀'s_level_above_its_valence_band_eV": 2.23, "as_percent_of_its_gap": 65, "steps": [{"from_charge": 0, "to_charge": 1, "G₀W₀'s_level_with_the_atoms_held_eV": 1.4, "r²SCAN's_relaxation_energy_eV": 0.85, "change_in_a_larger_supercell_eV": -0.03}]}}}}, "HSE06": {"method": {"name": "HSE06 supercell at one k-point, with the atoms relaxed from where r²SCAN left them after a search in PBEsol, and corrected for its size, with r²SCAN's changes of energy in a larger supercell of 130 atoms", "program": "Our DFT code, after the semilocal runs in VASP 6.6.1, with our own scripts for the search, the relaxations and the size correction", "known_error": "As it's run here, against 33 measured levels of 4d and 5d metals on a site (21 in Si or Ge), this method was 0.12 eV off on average, or 10% of the gap (32% at worst), and mostly too high, where guessing mid-gap is 26% off. Any that it didn't find in the gap (6) count as at its edge. That passed our mark. The tests of the method as it's run here weren't blind: the calculation, and our rules for which values count, were refined after results on those cases had been seen, though nothing was fitted to them."}, "values": {"host_band_gap_eV": 3.33, "stable_charges": [4, 2, 1, 0, -1, -2], "further_charges_may_be_stable": true, "transition_levels": [{"charges": "+4/+2", "above_valence_band_eV": 0.83, "below_conduction_band_eV": 2.5}, {"charges": "+2/+1", "above_valence_band_eV": 1.78, "below_conduction_band_eV": 1.55}, {"charges": "+1/0", "above_valence_band_eV": 2.37, "below_conduction_band_eV": 0.96}, {"charges": "0/-1", "above_valence_band_eV": 3.12, "below_conduction_band_eV": 0.21}, {"charges": "-1/-2", "above_valence_band_eV": 3.29, "below_conduction_band_eV": 0.04}], "capture_of_a_carrier": {"charge_before": 1, "captures": "hole", "zero_phonon_line_eV": 1.78, "relaxation_energy_eV": 0.89, "mean_phonon_energy_meV": 69, "huang_rhys_factor": 13.0, "classical_barrier_to_nonradiative_capture_eV": 0.22, "emission_peak_if_radiative_eV": 0.88, "emission_width_at_300_K_eV": 0.63}}}, "DD-RSH-CAM": {"method": {"name": "DD-RSH-CAM supercell at one k-point, with the atoms relaxed from where r²SCAN left them after a search in PBEsol, and corrected for its size, with r²SCAN's changes of energy in a larger supercell of 130 atoms", "program": "Our DFT code, after the semilocal runs in VASP 6.6.1, with our own scripts for the search, the relaxations and the size correction", "known_error": "As it's run here, against 31 measured levels of 4d and 5d metals on a site (21 in Si or Ge), this method was 0.17 eV off on average, or 13% of the gap (32% at worst), and mostly too high, where guessing mid-gap is 25% off. Any that it didn't find in the gap (6) count as at its edge. That passed our mark. It gave no value for 2 more. The tests of the method as it's run here weren't blind: the calculation, and our rules for which values count, were refined after results on those cases had been seen, though nothing was fitted to them."}, "values": {"host_band_gap_eV": 4.27, "stable_charges": [4, 3, 2, 1, 0, -1, -2], "further_charges_may_be_stable": true, "transition_levels": [{"charges": "+4/+3", "above_valence_band_eV": 0.72, "below_conduction_band_eV": 3.55}, {"charges": "+3/+2", "above_valence_band_eV": 1.2, "below_conduction_band_eV": 3.07}, {"charges": "+2/+1", "above_valence_band_eV": 2.19, "below_conduction_band_eV": 2.08}, {"charges": "+1/0", "above_valence_band_eV": 2.87, "below_conduction_band_eV": 1.4}, {"charges": "0/-1", "above_valence_band_eV": 3.65, "below_conduction_band_eV": 0.61}, {"charges": "-1/-2", "above_valence_band_eV": 4.07, "below_conduction_band_eV": 0.2}]}}}, "formation_energy_from_the_elements_in_mid_gap": {"about": "The guest comes from its element at 0 K, and any atom that it replaces returns to its own, so no compound limits their chemical potentials. The Fermi level is in the middle of HSE06's gap, and each method has its own lowest charge there. The elements have r²SCAN's structures and magnetic orders in each method, but for weak moments and moves worth under 0.05 eV, and any change that r²SCAN found in a larger supercell is added in each. Unless it's noted otherwise, the r²SCAN and rev-vdW-DF2 values are VASP's, shifted by our DFT code's difference from it on single points in r²SCAN. The HSE06 value comes from the same code and supercells as its levels, with no dispersion forces. The rev-vdW-DF2 value comes from single points in VASP on r²SCAN's structures and spins, at each charge within 0.5 eV of the lowest in r²SCAN. HSE06's and rev-vdW-DF2's formation energies haven't been checked against measurements. HSE06's value rests on elemental Ru, and a hybrid is poorly suited to a metal with partly filled d bands.", "r²SCAN": {"program": "VASP, shifted towards our DFT code", "charge": 2, "energy_eV": 6.83}, "HSE06": {"program": "our DFT code", "charge": 2, "energy_eV": 6.2, "by_charge_with_fermi_level_at_valence_band_top_eV": {"+4": 1.21, "+2": 2.87, "+1": 4.65, "0": 7.02, "−1": 10.14, "−2": 13.43}}, "rev-vdW-DF2": {"program": "VASP, shifted towards our DFT code", "charge": 2, "energy_eV": 7.16}, "agreement": {"on_the_sign": "they agree", "spread_eV": 0.96, "spread_as_percent_of_the_mean_size": 14}}, "explaining_quantities": {"about": "These are for the first supercell, and the charges that came out stable, except those whose energy is only an estimate. Each functional relaxes from the last one's structure, and stops once it's predicted to gain under 8 meV more (16 in r²SCAN, after its first step), so distances may be a few hundredths of an Å off its own minimum, or still the last one's. One k-point can split bonds that should be equal, by as much as 6% for a soft centre in a narrow gap, and so a splitting of that size doesn't show a real distortion. A guest's move off its site may be false too. Orbitals are Kohn–Sham ones at the supercell's one k-point, which misses the band edges, and count from that functional's own valence-band top with no correction for the cell's charge, so they aren't transition levels. The nearest atoms needn't all be bonded.", "host_band_edges_on_r²SCAN's_structure_with_the_mean_potentials_aligned": {"r²SCAN": {"valence_band_top_eV": 0.0, "conduction_band_bottom_eV": 2.24}, "HSE06": {"valence_band_top_eV": -0.7, "conduction_band_bottom_eV": 2.63}}, "r²SCAN": {"moments_and_shares": "within VASP's atomic spheres", "nearest_atoms_of_the_replaced_atom_Å": {"O": [2.76, 2.76, 2.76, 2.76, 2.76, 2.76, 2.76, 2.76, 2.76, 2.76, 2.76, 2.76]}, "by_charge": {"+4": {"is_settled": false, "nearest_atoms_Å": {"O": [1.64, 1.95, 1.97, 1.98, 2.1, 2.11, 3.29, 3.44], "Ti": [2.84, 2.85], "Sr": [3.34, 3.4]}, "guest_off_its_site_Å": 0.95, "largest_move_of_a_host_atom_Å": 2.17, "the_cell's_moment_μB": 0, "highest_filled_orbital": {"eV": -0.04, "percent_on_the_guest": 56}, "lowest_empty_orbital": {"eV": 0.93, "percent_on_the_guest": 51}}, "+3": {"nearest_atoms_Å": {"O": [1.93, 1.95, 1.98, 2.07, 2.1, 2.12, 3.37], "Ti": [2.87, 2.88, 3.27, 3.32], "Sr": [3.19]}, "guest_off_its_site_Å": 0.98, "largest_move_of_a_host_atom_Å": 0.74, "the_cell's_moment_μB": 1, "moment_on_the_guest_μB": 0.76, "highest_filled_orbital": {"eV": 0.14, "percent_on_the_guest": 64}, "lowest_empty_orbital": {"eV": 0.72, "percent_on_the_guest": 70}}, "+2": {"is_settled": false, "nearest_atoms_Å": {"O": [1.92, 1.96, 1.97, 2.06, 2.07, 3.18, 3.2, 3.5], "Ti": [2.79, 2.8], "Sr": [3.34, 3.34]}, "guest_off_its_site_Å": 1.03, "largest_move_of_a_host_atom_Å": 0.49, "the_cell's_moment_μB": 2, "moment_on_the_guest_μB": 1.53, "highest_filled_orbital": {"eV": 0.48, "percent_on_the_guest": 72}, "lowest_empty_orbital": {"eV": 1.25, "percent_on_the_guest": 73}}, "+1": {"nearest_atoms_Å": {"O": [1.95, 2.07, 2.08, 2.1, 2.1, 3.07, 3.22], "Ti": [2.74, 2.76, 3.48], "Sr": [3.28, 3.37]}, "guest_off_its_site_Å": 1.04, "largest_move_of_a_host_atom_Å": 0.41, "the_cell's_moment_μB": 1, "moment_on_the_guest_μB": 0.88, "highest_filled_orbital": {"eV": 0.93, "percent_on_the_guest": 76}, "lowest_empty_orbital": {"eV": 1.76, "percent_on_the_guest": 80}}, "0": {"nearest_atoms_Å": {"O": [1.98, 2.14, 2.14, 2.14, 2.14, 3.22, 3.22], "Ti": [2.64, 2.65, 3.53], "Sr": [3.27, 3.28]}, "guest_off_its_site_Å": 1.12, "largest_move_of_a_host_atom_Å": 0.33, "the_cell's_moment_μB": 0, "highest_filled_orbital": {"eV": 1.33, "percent_on_the_guest": 83}, "lowest_empty_orbital": {"eV": 2.62, "percent_on_the_guest": 2}}, "-2": {"nearest_atoms_Å": {"O": [2.1, 2.1, 2.1, 2.1, 3.34, 3.35, 3.37], "Sr": [2.69], "Ti": [2.72, 2.74, 2.76, 2.78]}, "guest_off_its_site_Å": 1.65, "largest_move_of_a_host_atom_Å": 0.43, "the_cell's_moment_μB": 0, "highest_filled_orbital": {"eV": 1.92, "percent_on_the_guest": 81}, "lowest_empty_orbital": {"eV": 2.82, "percent_on_the_guest": 2}}}}, "HSE06": {"moments_and_shares": "Hirshfeld's and Voronoi's, in our DFT code", "nearest_atoms_of_the_replaced_atom_Å": {"O": [2.76, 2.76, 2.76, 2.76, 2.76, 2.76, 2.76, 2.76, 2.76, 2.76, 2.76, 2.76]}, "by_charge": {"+4": {"nearest_atoms_Å": {"O": [1.61, 1.92, 1.93, 1.95, 2.09, 2.1, 3.29, 3.45], "Ti": [2.84, 2.86], "Sr": [3.34, 3.38]}, "guest_off_its_site_Å": 0.97, "largest_move_of_a_host_atom_Å": 2.2, "the_cell's_moment_μB": 0, "highest_filled_orbital": {"eV": -0.23, "percent_on_the_guest": 34}, "lowest_empty_orbital": {"eV": 2.1, "percent_on_the_guest": 46}}, "+2": {"nearest_atoms_Å": {"O": [1.89, 1.94, 1.95, 2.04, 2.05, 3.2, 3.21, 3.5], "Ti": [2.8, 2.8], "Sr": [3.33, 3.34]}, "guest_off_its_site_Å": 1.05, "largest_move_of_a_host_atom_Å": 0.51, "the_cell's_moment_μB": 2, "moment_on_the_guest_μB": 1.52, "highest_filled_orbital": {"eV": 0.22, "percent_on_the_guest": 58}, "lowest_empty_orbital": {"eV": 2.66, "percent_on_the_guest": 65}}, "+1": {"nearest_atoms_Å": {"O": [1.94, 2.03, 2.06, 2.07, 2.08, 3.1, 3.24], "Ti": [2.76, 2.79, 3.47], "Sr": [3.3, 3.38]}, "guest_off_its_site_Å": 1.02, "largest_move_of_a_host_atom_Å": 0.45, "the_cell's_moment_μB": 1, "moment_on_the_guest_μB": 0.84, "highest_filled_orbital": {"eV": 0.86, "percent_on_the_guest": 66}, "lowest_empty_orbital": {"eV": 3.32, "percent_on_the_guest": 64}}, "0": {"nearest_atoms_Å": {"O": [1.98, 2.13, 2.13, 2.14, 2.14, 3.22, 3.22], "Ti": [2.65, 2.66, 3.51], "Sr": [3.26, 3.27]}, "guest_off_its_site_Å": 1.11, "largest_move_of_a_host_atom_Å": 0.33, "the_cell's_moment_μB": 0, "highest_filled_orbital": {"eV": 1.27, "percent_on_the_guest": 73}, "lowest_empty_orbital": {"eV": 3.78, "percent_on_the_guest": 1}}, "-1": {"nearest_atoms_Å": {"O": [2.03, 2.03, 2.1, 2.11, 3.27, 3.3, 3.32], "Ti": [2.68, 2.81, 2.83, 2.91], "Sr": [2.79]}, "guest_off_its_site_Å": 1.56, "largest_move_of_a_host_atom_Å": 0.44, "the_cell's_moment_μB": 1, "moment_on_the_guest_μB": 0.91, "highest_filled_orbital": {"eV": 1.86, "percent_on_the_guest": 73}, "lowest_empty_orbital": {"eV": 3.95, "percent_on_the_guest": 1}}, "-2": {"nearest_atoms_Å": {"O": [2.09, 2.09, 2.09, 2.09, 3.35, 3.35, 3.36], "Ti": [2.68, 2.73, 2.74, 2.8], "Sr": [2.7]}, "guest_off_its_site_Å": 1.64, "largest_move_of_a_host_atom_Å": 0.44, "the_cell's_moment_μB": 0, "highest_filled_orbital": {"eV": 2.25, "percent_on_the_guest": 78}, "lowest_empty_orbital": {"eV": 4.0, "percent_on_the_guest": 1}}}}, "DD-RSH-CAM": {"moments_and_shares": "Hirshfeld's and Voronoi's, in our DFT code", "nearest_atoms_of_the_replaced_atom_Å": {"O": [2.76, 2.76, 2.76, 2.76, 2.76, 2.76, 2.76, 2.76, 2.76, 2.76, 2.76, 2.76]}, "by_charge": {"+4": {"nearest_atoms_Å": {"O": [1.6, 1.92, 1.93, 1.94, 2.08, 2.09, 3.28, 3.46], "Ti": [2.84, 2.85], "Sr": [3.35, 3.39]}, "guest_off_its_site_Å": 0.98, "largest_move_of_a_host_atom_Å": 2.22, "the_cell's_moment_μB": 0, "highest_filled_orbital": {"eV": -0.35, "percent_on_the_guest": 9}, "lowest_empty_orbital": {"eV": 2.85, "percent_on_the_guest": 46}}, "+3": {"nearest_atoms_Å": {"O": [1.83, 1.92, 1.92, 1.93, 1.94, 3.21, 3.23, 3.58], "Ti": [2.79, 2.81], "Sr": [3.35, 3.36]}, "guest_off_its_site_Å": 1.13, "largest_move_of_a_host_atom_Å": 0.53, "the_cell's_moment_μB": 3, "moment_on_the_guest_μB": 2.23, "highest_filled_orbital": {"eV": -0.3, "percent_on_the_guest": 0}, "lowest_empty_orbital": {"eV": 2.7, "percent_on_the_guest": 66}}, "+2": {"nearest_atoms_Å": {"O": [1.88, 1.94, 1.95, 2.04, 2.04, 3.2, 3.21, 3.5], "Ti": [2.8, 2.8], "Sr": [3.34, 3.34]}, "guest_off_its_site_Å": 1.05, "largest_move_of_a_host_atom_Å": 0.51, "the_cell's_moment_μB": 2, "moment_on_the_guest_μB": 1.62, "highest_filled_orbital": {"eV": 0.05, "percent_on_the_guest": 54}, "lowest_empty_orbital": {"eV": 3.65, "percent_on_the_guest": 66}}, "+1": {"nearest_atoms_Å": {"O": [1.9, 2.05, 2.07, 2.08, 2.09, 3.09, 3.21], "Ti": [2.76, 2.78, 3.48], "Sr": [3.3, 3.37]}, "guest_off_its_site_Å": 1.04, "largest_move_of_a_host_atom_Å": 0.41, "the_cell's_moment_μB": 1, "moment_on_the_guest_μB": 0.9, "highest_filled_orbital": {"eV": 0.65, "percent_on_the_guest": 63}, "lowest_empty_orbital": {"eV": 4.39, "percent_on_the_guest": 67}}, "0": {"nearest_atoms_Å": {"O": [1.98, 2.15, 2.15, 2.15, 2.16, 3.19, 3.19], "Ti": [2.68, 2.68, 3.51], "Sr": [3.28, 3.29]}, "guest_off_its_site_Å": 1.08, "largest_move_of_a_host_atom_Å": 0.3, "the_cell's_moment_μB": 0, "highest_filled_orbital": {"eV": 1.2, "percent_on_the_guest": 72}, "lowest_empty_orbital": {"eV": 4.74, "percent_on_the_guest": 1}}, "-1": {"nearest_atoms_Å": {"O": [2.04, 2.04, 2.1, 2.11, 3.29, 3.31, 3.31], "Ti": [2.73, 2.81, 2.83, 2.87], "Sr": [2.78]}, "guest_off_its_site_Å": 1.57, "largest_move_of_a_host_atom_Å": 0.44, "the_cell's_moment_μB": 1, "moment_on_the_guest_μB": 0.94, "highest_filled_orbital": {"eV": 2.01, "percent_on_the_guest": 75}, "lowest_empty_orbital": {"eV": 4.87, "percent_on_the_guest": 1}}, "-2": {"nearest_atoms_Å": {"O": [2.09, 2.09, 2.1, 2.1, 3.36, 3.37, 3.37], "Sr": [2.67], "Ti": [2.69, 2.73, 2.74, 2.78]}, "guest_off_its_site_Å": 1.69, "largest_move_of_a_host_atom_Å": 0.45, "the_cell's_moment_μB": 0, "highest_filled_orbital": {"eV": 2.62, "percent_on_the_guest": 78}, "lowest_empty_orbital": {"eV": 4.92, "percent_on_the_guest": 1}}}}}, "structure": {"host": {"relaxed_in": "r²SCAN", "relaxed_by": "our DFT code", "cell": {"a": 3.907}, "sites": [["Sr", "1a", 0, 0, 0], ["Ti", "1b", 0.5, 0.5, 0.5], ["O", "3c", 0, 0.5, 0.5]], "starting_structure": "a measured one from the Crystallography Open Database"}, "defect_in_r²SCAN": {"supercell_vectors_Å": [[3.907, 7.813, 3.907], [3.907, 3.907, -7.813], [-3.907, 7.813, -3.907]], "the_16_nearest_atoms_from_the_guest_by_charge_Å": {"+4, not settled": [["O", 1.51, -0.64, 0.0], ["O", -1.33, 1.42, 0.02], ["O", -1.13, -0.69, -1.46], ["O", -1.12, -0.69, 1.48], ["O", 0.65, 1.16, -1.63], ["O", 0.66, 1.17, 1.63], ["Ti", -1.42, 1.34, -2.06], ["Ti", -1.4, 1.34, 2.1], ["O", -1.34, -3.01, 0.0], ["Sr", 0.55, 3.3, 0.0], ["Sr", -3.33, -0.7, 0.03], ["O", 0.64, -2.74, -1.98], ["O", 0.64, -2.75, 2.03], ["O", 2.63, -0.69, 2.17], ["O", 2.65, -0.7, -2.14], ["Ti", -1.29, -2.74, 1.84]], "+3": [["O", -1.3, -0.02, -1.43], ["O", 0.85, 1.32, -1.15], ["O", -0.51, -0.02, 1.91], ["O", -0.94, -1.81, 0.38], ["O", -1.01, 1.8, 0.37], ["O", 0.87, -1.45, -1.28], ["Ti", -1.18, 2.05, -1.63], ["Ti", -1.12, -2.09, -1.63], ["Sr", -3.16, 0.01, 0.42], ["Ti", -1.06, 1.99, 2.36], ["Ti", -1.1, -2.02, 2.4], ["O", 0.96, 2.2, 2.37], ["O", 0.95, -2.2, 2.46], ["O", 3.19, -0.01, -1.59], ["O", 2.95, -2.01, 0.43], ["Sr", 0.89, -0.03, -3.52]], "+2, not settled": [["O", -1.36, 1.35, 0.0], ["O", 0.74, 1.02, -1.5], ["O", -1.02, -0.73, 1.52], ["O", -1.13, -0.72, -1.56], ["O", 0.73, 1.13, 1.56], ["Ti", -1.29, 1.32, 2.09], ["Ti", -1.35, 1.29, -2.08], ["O", -1.18, -2.95, 0.01], ["O", 2.99, 1.16, 0.01], ["Sr", 0.73, 3.26, 0.0], ["Sr", -3.26, -0.72, 0.02], ["O", 0.73, -2.72, -2.07], ["O", 2.71, -0.74, 2.09], ["Ti", -1.23, -2.72, -1.86], ["Ti", 2.71, 1.22, 1.92], ["O", 2.77, -0.74, -2.09]], "+1": [["O", -1.4, 0.0, -1.36], ["O", 0.76, -1.57, -1.12], ["O", 0.76, 1.58, -1.13], ["O", -1.08, -1.66, 0.7], ["O", -1.08, 1.66, 0.7], ["Ti", -1.26, -2.06, -1.3], ["Ti", -1.26, 2.07, -1.32], ["O", -1.07, 0.01, 2.87], ["O", 3.0, 0.01, -1.17], ["Sr", -3.21, 0.0, 0.7], ["Sr", 0.76, 0.0, -3.28], ["Ti", -1.18, 1.92, 2.66], ["Ti", -1.21, -1.92, 2.67], ["Ti", 2.72, 1.9, -1.23], ["O", 0.79, -2.12, 2.73], ["O", 0.79, 2.14, 2.73]], "0": [["O", -1.43, 1.37, 0.01], ["O", 0.8, 1.09, -1.65], ["O", -1.12, -0.8, -1.64], ["O", 0.79, 1.12, 1.65], ["O", -1.09, -0.8, 1.66], ["Ti", -1.22, 1.21, -2.01], ["Ti", -1.22, 1.2, 2.02], ["O", -1.13, -3.01, 0.02], ["O", 3.02, 1.1, 0.01], ["Sr", 0.79, 3.18, -0.01], ["Sr", -3.18, -0.79, 0.01], ["Ti", 2.74, 1.16, 1.91], ["Ti", -1.15, -2.75, -1.89], ["Ti", 2.75, 1.15, -1.91], ["Ti", -1.17, -2.75, 1.93], ["O", 0.79, -2.79, -2.09]], "-2": [["O", -0.01, 2.09, -0.1], ["O", 0.0, -2.09, -0.1], ["O", 2.1, -0.02, -0.1], ["O", -2.1, -0.02, -0.14], ["Sr", -0.01, -0.02, -2.69], ["Ti", 1.92, 1.9, -0.32], ["Ti", -1.93, 1.92, -0.29], ["Ti", 1.93, -1.94, -0.31], ["Ti", -1.95, -1.97, -0.3], ["O", -2.05, -2.04, 1.67], ["O", -2.06, 2.03, 1.68], ["O", 2.09, 2.05, 1.68], ["O", 2.07, -2.08, 1.69], ["O", 1.86, 1.86, -2.24], ["O", -1.89, 1.9, -2.23], ["O", 1.88, -1.92, -2.24]]}}}, "notes": {"on all the methods": ["The perfect crystal gains by a distortion that a defect or a carrier set off in another calculation, so it is probably unstable at 0 K. These numbers count from the undistorted form, and a state whose cell has taken up that distortion comes out too low.", "Charges from +4 to −2 were calculated, in a supercell of 60 atoms whose images lie 9.6 Å apart. There, at one mean-value k-point, away from Γ, VASP relaxed 133 defect structures with PBEsol, and then, with r²SCAN, the best at each charge that the defect held. A relaxation stops, often at its first step in the second functional, once it is predicted to gain under 4 meV more in the first or 8 meV in the second (16 after its first step), and that gain is counted. One that runs out of steps may have up to 50 meV left. The size correction (after Kumagai and Oba) uses a static permittivity taken as over 200. In our DFT code's perturbation theory with r²SCAN a polar vibration is imaginary, at 91i cm⁻¹, so the crystal has no static permittivity of its own, and that vibration is taken as real and very soft. Of the structures in PBEsol, 84 began from random distortions, at charges of +4, +3, +2, +1, 0, −1 and −2, and 18 of these came to no usable end. Where PBEsol left other forms near the best there, the lowest few were relaxed in r²SCAN too. Last, eleven in PBEsol began from the best structure of a nearby charge. That stage, with its finds carried to nearby charges, lowered the first supercell's own state by 0.22 eV at +4. Since the first supercell's size can decide between close structures, one more of them, at a charge of +4, was relaxed in r²SCAN in a larger one too. No clearly lower state came of that.", "An electron that might trap itself beside it wasn't sought.", "Only the nearest neighbours are listed, so longer bonds may be left out.", "Every value leaves out spin–orbit coupling, which in r²SCAN narrows the host's gap by 0.02 eV (1%).", "The host was relaxed with its symmetry kept. On a coarser k-mesh that both codes took, VASP's gap with the supercell's PAW files differs from our DFT code's in HSE06 by −0.077 eV (−2.3%), and in DD-RSH-CAM by −0.089 eV (−2.1%). The conduction-band bottom is set by our DFT code's gap, so depths below it from VASP's cells would change by as much against VASP's own.", "DD-RSH-CAM's share of exact exchange comes from the electronic permittivity in r²SCAN, and wasn't made self-consistent. Fitted to the screening in the random-phase approximation on r²SCAN's bands, its inverse range is 1.43 Å⁻¹.", "The search can still miss a lower structure. In 91 settled defects of a random sample, twelve further random starting structures at each charge that they held lowered the least energy at some Fermi level by over 0.1 eV in 11, in r²SCAN's first supercell. The median of those falls was 0.4 eV (17% of the gap), and the largest 1.9 eV. Counting unstable charges too, 27 of 424 states fell by over 0.1 eV. This record's values include no such further random structures.", "At a charge of +4, the stage with random starts replaced the search's earlier state, for a gain of under 0.5 eV. That earlier state may not have gone on to any larger supercell or hybrid, where it could be the lower. ", "To scale any error here, 0.1 eV is 3% of this crystal's gap in HSE06. The tests and other runs of ours that the methods' notes cite mostly used earlier builds of the programs."], "on r²SCAN": ["Aligned by the mean electrostatic potential, HSE06's valence-band top lies 0.70 eV below r²SCAN's, and its conduction-band bottom 0.39 eV above r²SCAN's, whose gap is 2.24 eV with the supercell's settings. Unless it is said below, a deep level stays put while those edges move, so its depth changes by that edge's shift.", "With r²SCAN, VASP also relaxed the states that are stable or nearly so in a larger supercell, of 130 atoms whose images lie 12.4 Å apart, and corrected them likewise. That changed their energies by −0.04 eV at +4, −0.12 eV at +3, −0.18 eV at +2, −0.12 eV at +1, −0.14 eV at 0, −0.13 eV at −1 and −0.18 eV at −2. The results include those changes, while the structures and the relaxation that follows a capture are the first cell's. Any other charge takes the change of the nearest one that was repeated. Counting from the valence-band top, the first cell alone gave (+4/+3) at 0.95 eV; (+3/+2) at 1.18 eV; (+2/+1) at 1.76 eV; (+1/0) at 2.30 eV; (0/−2) at 3.20 eV. A still larger cell might move the formation energy by up to as much again, either way.", "The level (0/−2) takes more than one electron at once (negative U), and there the charge −1 lies 0.11 eV higher.", "At a charge of 0, it has 5 O at 1.98 to 2.14 Å, where Sr had 12 O at 2.76 Å (of which 7 O are now 3.22 to 3.74 Å away), and lies 1.1 Å off the site. At a charge of +1, with one unpaired electron and 90% of the atoms' spin on one Ru, it has 5 O at 1.95 to 2.10 Å, where Sr had 12 O at 2.76 Å (of which 7 O are now 3.07 to 3.71 Å away), and lies 1.0 Å off the site. At a charge of +2, with two unpaired electrons and 81% of the atoms' spin on one Ru, it has 5 O at 1.92 to 2.07 Å, where Sr had 12 O at 2.76 Å (of which 7 O are now 3.18 to 3.71 Å away), and lies 1.0 Å off the site. At a charge of −2, it has 4 O at 2.10 Å, where Sr had 12 O at 2.76 Å (of which 8 O are now 3.34 to 4.20 Å away), and lies 1.6 Å off the site. At a charge of +3, with one unpaired electron and 78% of the atoms' spin on one Ru, it has 6 O at 1.93 to 2.12 Å, where Sr had 12 O at 2.76 Å (of which 6 O are now 3.37 to 3.68 Å away), and lies 1.0 Å off the site, and 3 O atoms have moved 0.6 to 0.7 Å towards the defect's site.", "At a charge of +1 the defect can capture a hole from the valence-band top, which frees 1.82 eV. The atoms then move, by 1.7 amu^½ Å in mass-weighted distance, and give 0.77 eV to phonons, so the emission peaks at 1.05 eV. Of that relaxation, 0.33 eV is the correction for the cell's size, mostly for the ions' polarisation beyond it. The motion and its forces are only those within the cell. By the forces that set off that motion, the phonons' mean energy is 63 meV, and so the Huang–Rhys factor is 12. That makes the band 0.52 eV wide at half its height in the cold, and 0.57 eV at 300 K. The two states' parabolas cross 0.35 eV up, which is the classical barrier to capture without light. Any error in HSE06's gap passes into these energies. Stiff modes rule the phonons' mean energy, so the Huang–Rhys factor is a lower bound. This isn't the light of a transition within Ru's own d or f shells, which wasn't calculated. The hole is taken from its band's edge, though by this method it first traps itself in this crystal, by perhaps 0.15 eV, which would lower the zero-phonon line by as much. In our tests of an earlier version of this method in GaN, emission peaks were 0.15 to 0.9 eV too low, or 4 to 26% of its gap.", "Where Ru has a partly filled d or f shell, its levels are less sure, since r²SCAN misplaces such a shell. The spin isn't settled, since in the first supercell, with two unpaired electrons the charge of +4 lies only about 0.11 eV higher than with none; and with no unpaired electrons the charge of +2 lies only about 0.10 eV higher than with two. That near the conduction-band bottom, and at so high a charge, (0/−2) may not lie in the gap at all, given the error of the correction for the cell's size. The search stops at a charge of +4, though the defect may have more electrons to lose. So a level may be missing, and the formation energy too high where the Fermi level is low.", "O₂ is taken as no richer than at 1000 K and 1 bar, and all else is at 0 K. With the Fermi level less than 1.02 eV above the valence-band top its energy is below zero, so it would form until it had pushed the Fermi level back.", "The level (0/−2) lies inside r²SCAN's own conduction band, and would leave the gap if it moved with that edge to HSE06's. The charge +3 is stable by only 0.12 eV, which is within this method's error, so it may not be stable at all. Its structure at a charge of +4 isn't described here, and may differ by bonds that are broken or made. In such a compound of Ti, HSE06's gap may be too wide as well as too narrow, and the levels' depths err with it. The edges' error also passes into the formation energies of charged states, and of those with a shallow or localised carrier.", "The chemical potentials rest on energies at 0 K in r²SCAN, by our DFT code, of the elements, the host and any competing phases, each relaxed within its symmetry and searched for lower magnetic states in small cells. Those phases were picked from lists of known and predicted crystals by earlier calculations and learned potentials' estimates, so one may have been missed. Unmeasured cells that seem to be only the host with a little of the guest weren't counted."], "on HSE06": ["Our DFT code then relaxed the perfect cell and ten of the defect's structures in HSE06, on the same lattice. The perfect cell's atoms hardly moved. The valence-band top is the perfect cell's highest level, moved by HSE06's step from its k-point to the true top, and the gap of 3.3 eV is HSE06's by our DFT code.", "At each structure's end our DFT code searched for a lower electronic state, with the net spin free. The atoms were held in that search, so it can miss a state that is lower only once they have moved. For the states that count it found none more than 0.03 eV lower.", "With r²SCAN, VASP also relaxed the states that are stable or nearly so in a larger supercell, of 130 atoms whose images lie 12.4 Å apart, and corrected them likewise. That changed their energies by −0.04 eV at +4, −0.12 eV at +3, −0.18 eV at +2, −0.12 eV at +1, −0.14 eV at 0, −0.13 eV at −1 and −0.18 eV at −2. HSE06 wasn't run in that cell, and its energies at those charges are given the same changes. Any other charge takes the change of the nearest one that was repeated.", "As the Fermi level rises through the gap, the defect's charge goes from +4 to +2, then +1, then 0, then −1, then −2. (+4/+2) lies 0.83 eV above the valence-band top and 2.50 eV below the conduction-band bottom. It takes more than one electron at once, but there the charge +3 lies 0.00 eV higher, so near that a negative U isn't shown. (+2/+1) lies 1.78 eV above the valence-band top and 1.55 eV below the conduction-band bottom. (+1/0) lies 2.37 eV above the valence-band top and 0.96 eV below the conduction-band bottom. (0/−1) lies 3.12 eV above the valence-band top and 0.21 eV below the conduction-band bottom. (−1/−2) lies 3.29 eV above the valence-band top and 0.04 eV below the conduction-band bottom.", "Counting from the valence-band top, the study from r²SCAN's energies, in the same gap, has (+4/+3) at 0.88 eV; (+3/+2) at 1.11 eV; (+2/+1) at 1.82 eV; (+1/0) at 2.27 eV; (0/−2) at 3.18 eV.", "At a charge of 0, it has 5 O at 1.98 to 2.14 Å, where Sr had 12 O at 2.76 Å (of which 7 O are now 3.22 to 3.79 Å away), and lies 1.1 Å off the site. At a charge of +1, with one unpaired electron and 84% of the atoms' spin on one Ru, it has 5 O at 1.94 to 2.08 Å, where Sr had 12 O at 2.76 Å (of which 7 O are now 3.10 to 3.78 Å away), and lies 1.0 Å off the site. At a charge of −1, with one unpaired electron and 82% of the atoms' spin on one Ru, it has 4 O at 2.03 to 2.11 Å, where Sr had 12 O at 2.76 Å (of which 8 O are now 3.27 to 4.15 Å away), and lies 1.6 Å off the site. At a charge of +2, with two unpaired electrons and 76% of the atoms' spin on one Ru, it has 5 O at 1.89 to 2.05 Å, where Sr had 12 O at 2.76 Å (of which 7 O are now 3.20 to 3.76 Å away), and lies 1.0 Å off the site. At a charge of −2, it has 4 O at 2.09 Å, where Sr had 12 O at 2.76 Å (of which 8 O are now 3.35 to 4.20 Å away), and lies 1.6 Å off the site.", "The defect's own relaxation in HSE06 gained 0.14 eV at +4, 0.13 eV at +3, 0.10 eV at +2, 0.10 eV at +1, 0.05 eV at 0, 0.08 eV at −1 and 0.09 eV at −2.", "At a charge of +1 the defect can capture a hole from the valence-band top, which frees 1.78 eV. The atoms then move, by 1.7 amu^½ Å in mass-weighted distance, and give 0.89 eV to phonons, so the emission peaks at 0.88 eV. Of that relaxation, 0.46 eV is the correction for the cell's size, mostly for the ions' polarisation beyond it. The motion and its forces are only those within the cell. By the forces that set off that motion, the phonons' mean energy is 69 meV, and so the Huang–Rhys factor is 13. That makes the band 0.58 eV wide at half its height in the cold, and 0.63 eV at 300 K. The two states' parabolas cross 0.22 eV up, which is the classical barrier to capture without light. Any error in HSE06's gap passes into these energies. Stiff modes rule the phonons' mean energy, so the Huang–Rhys factor is a lower bound. This isn't the light of a transition within Ru's own d or f shells, which wasn't calculated. This hybrid's light, as it's calculated here, wasn't checked against measurement.", "Where Ru has a partly filled d or f shell, its levels are less sure, since its starting structures and spins come from semilocal functionals, and a hybrid too can misplace such a shell. That near the conduction-band bottom, and at so high a charge, (−1/−2) may not lie in the gap at all, given the error of the correction for the cell's size. The search stops at a charge of +4, though the defect may have more electrons to lose. So a level may be missing where the Fermi level is low.", "The charge −1 is stable by only 0.08 eV, which is within this method's error, so it may not be stable at all. In such a compound of Ti, HSE06's gap may be too wide as well as too narrow, and the levels' depths err with it."], "on DD-RSH-CAM": ["Our DFT code then relaxed the perfect cell and ten of the defect's structures in DD-RSH-CAM, on the same lattice. The perfect cell's atoms hardly moved. The valence-band top is the perfect cell's highest level, moved by DD-RSH-CAM's step from its k-point to the true top, and the gap of 4.3 eV is DD-RSH-CAM's by our DFT code. DD-RSH-CAM's share of exact exchange falls from 100% at short range to 18% at long range, which is the inverse of the crystal's electronic permittivity, and is half way between at 0.3 Å. Where a band edge is made of d levels whose shell isn't full, DD-RSH-CAM's gap can be far too wide: by 1 to 3 eV in the monoxides from MnO to NiO (Liu et al., 2020, J. Phys.: Condens. Matter 32, 015502). In our tests it is 0.7 eV too wide in TiO₂, whose shell is empty, and in LiCoO₂, whose cobalt has no moment, it is 6.5 eV where HSE06 gives 4.2.", "At each structure's end our DFT code searched for a lower electronic state, with the net spin free. The atoms were held in that search, so it can miss a state that is lower only once they have moved. For the states that count it found none more than 0.03 eV lower.", "With r²SCAN, VASP also relaxed the states that are stable or nearly so in a larger supercell, of 130 atoms whose images lie 12.4 Å apart, and corrected them likewise. That changed their energies by −0.04 eV at +4, −0.12 eV at +3, −0.18 eV at +2, −0.12 eV at +1, −0.14 eV at 0, −0.13 eV at −1 and −0.18 eV at −2. DD-RSH-CAM wasn't run in that cell, and its energies at those charges are given the same changes. Any other charge takes the change of the nearest one that was repeated.", "Counting from the valence-band top, the study from r²SCAN's energies, in HSE06's gap of 3.3 eV, has (+4/+3) at 0.88 eV; (+3/+2) at 1.11 eV; (+2/+1) at 1.82 eV; (+1/0) at 2.27 eV; (0/−2) at 3.18 eV. That puts (+4/+3) 2.45 eV, (+3/+2) 2.22 eV, (+2/+1) 1.51 eV, (+1/0) 1.06 eV and (0/−2) 0.15 eV below HSE06's conduction-band bottom.", "At a charge of 0, it has 5 O at 1.98 to 2.16 Å, where Sr had 12 O at 2.76 Å (of which 7 O are now 3.19 to 3.79 Å away), and lies 1.1 Å off the site. At a charge of +1, with one unpaired electron and 89% of the atoms' spin on one Ru, it has 5 O at 1.90 to 2.09 Å, where Sr had 12 O at 2.76 Å (of which 7 O are now 3.09 to 3.80 Å away), and lies 1.0 Å off the site. At a charge of −1, with one unpaired electron and 82% of the atoms' spin on one Ru, it has 4 O at 2.04 to 2.11 Å, where Sr had 12 O at 2.76 Å (of which 8 O are now 3.29 to 4.14 Å away), and lies 1.6 Å off the site. At a charge of +2, with two unpaired electrons and 80% of the atoms' spin on one Ru, it has 5 O at 1.88 to 2.04 Å, where Sr had 12 O at 2.76 Å (of which 7 O are now 3.20 to 3.78 Å away), and lies 1.1 Å off the site. At a charge of −2, it has 4 O at 2.10 Å, where Sr had 12 O at 2.76 Å (of which 8 O are now 3.36 to 4.23 Å away), and lies 1.7 Å off the site.", "The defect's own relaxation in DD-RSH-CAM gained 0.27 eV at +4, 0.69 eV at +3, 0.15 eV at +2, 0.12 eV at +1, 0.09 eV at 0, 0.08 eV at −1 and 0.10 eV at −2.", "Of that relaxation, 0.46 eV is the correction for the cell's size, mostly for the ions' polarisation beyond it. The motion and its forces are only those within the cell. By the forces that set off that motion, the phonons' mean energy is 67 meV, and so the Huang–Rhys factor is 15. That makes the band 0.61 eV wide at half its height in the cold, and 0.65 eV at 300 K. The two states' parabolas cross 0.36 eV up, which is the classical barrier to capture without light. Any error in DD-RSH-CAM's gap passes into these energies. Stiff modes rule the phonons' mean energy, so the Huang–Rhys factor is a lower bound. This isn't the light of a transition within Ru's own d or f shells, which wasn't calculated. This hybrid's light, as it's calculated here, wasn't checked against measurement.", "Where Ru has a partly filled d or f shell, its levels are less sure, since its starting structures and spins come from semilocal functionals, and a hybrid too can misplace such a shell. That near the conduction-band bottom, and at so high a charge, (−1/−2) may not lie in the gap at all, given the error of the correction for the cell's size. The search stops at a charge of +4, though the defect may have more electrons to lose. So a level may be missing where the Fermi level is low."]}, "run_times": ["HSE06 single point, with a search for lower states, in our DFT code, 2 runs (60 atoms): 207 to 744 s each on 8 vCPUs (AMD EPYC, Intel Xeon).", "HSE06 relaxation, with a search for lower states, in our DFT code, 12 runs (60 atoms): 83 to 2,813 s each on 8 vCPUs (AMD EPYC, Intel Xeon).", "HSE06 band edges of the host in our DFT code (5 atoms): 6 s on 16 vCPUs (AMD EPYC).", "DD-RSH-CAM single point, with a search for lower states, in our DFT code, 2 runs (60 atoms): 386 to 1,587 s each on 8 vCPUs (AMD EPYC, Intel Xeon).", "DD-RSH-CAM relaxation, with a search for lower states, in our DFT code, 13 runs (60 atoms): 120 to 5,330 s each on 8 vCPUs (AMD EPYC, Intel Xeon).", "DD-RSH-CAM band edges of the host in our DFT code (5 atoms): 7 s on 16 vCPUs (AMD EPYC).", "HSE06 single point of a reference in our DFT code, 2 runs (1 to 2 atoms): 17 to 45 s each on 8 vCPUs (AMD EPYC).", "r²SCAN single point, with a search for lower states, in our DFT code, 7 runs (60 atoms): 43 to 106 s each on 8 vCPUs (AMD EPYC, Intel Xeon).", "r²SCAN single point of a reference in our DFT code, 2 runs (1 to 2 atoms): 3 to 10 s each on 8 vCPUs (AMD EPYC).", "G₀W₀ of the host in our DFT code (5 atoms): 16 s on 16 vCPUs (Intel Xeon).", "G₀W₀ of a doped supercell in our DFT code, 2 runs (60 atoms): 55 to 56 s each on 16 vCPUs (Intel Xeon)."]}